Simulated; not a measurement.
{"formula": "MgRh2Al", "space_group": "Fm-3m", "property": "relaxed structure and formation energy", "method": {"name": "r²SCAN", "program": "dft", "known_error": "On alloys and other crystals with few anions or none in our tests, it missed measured formation enthalpies by 0.05 eV per atom and volumes by 1.5% on average. Its competing phases and elements may have used any of our builds. Put on one zero, their energies agreed within 0.13 meV per atom in nine of ten, but about one magnetic run in fifty ended in another state."}, "notes": ["A learned potential took the relaxation's first steps, and DFT finished it. No distortion of lower symmetry was looked for, except any that an order of spins or orbitals brings, so the crystal may be unstable against one.", "The hull is built from a list of measured and predicted phases of these elements, in the same method. Most of those were relaxed by a learned potential and then loosely by DFT, which in a few left the potential's cell as it was.", "In our tests the cohesive energies of 22 transition metals missed by 0.4 eV per atom on average, and a compound carries its elements' errors in proportion.", "The states at the Fermi level are averaged over about 0.1 eV.", "The formation energy is relative to hcp Mg, fcc Rh and fcc Al.", "The relaxed crystal is itself among the listed phases, one from the Materials Project."], "caution": "Some of these results are doubtful; see the notes after them.", "structure": {"cell": {"a": 6.041}, "sites": [["Mg", "4a", 0, 0, 0], ["Rh", "8c", 0.25, 0.25, 0.25], ["Al", "4b", 0.5, 0.5, 0.5]], "relaxed_in": "r²SCAN", "before_relaxation": {"source": "a calculated one from the Open Quantum Materials Database", "space_group": "Fm-3m", "cell": {"a": 6.098}, "sites": [["Mg", "4a", 0, 0, 0], ["Rh", "8c", 0.25, 0.25, 0.25], ["Al", "4b", 0.5, 0.5, 0.5]]}}, "values": {"formation_energy_eV_per_atom": -0.892, "energy_above_hull_meV_per_atom": 0, "cohesive_energy_eV_per_atom": 4.94, "band_gap_eV": 0.0, "states_at_fermi_level_per_eV_per_atom": 0.27, "unenhanced_sommerfeld_coefficient_mJ_per_K2_per_mol_of_atoms": 0.63, "density_g_per_cm3": 7.74, "volume_Å3_per_atom": 13.78, "magnetic_order": "none", "dimensions_of_bonding": 3, "is_polar": false, "nearest_neighbours_Å": {"Mg–Rh": 2.62, "Rh–Al": 2.62}, "neighbours": {"Mg": "8 Rh at 2.62 Å and 6 Al at 3.02 Å", "Rh": "4 Al at 2.62 Å, 4 Mg at 2.62 Å and 6 Rh at 3.02 Å", "Al": "8 Rh at 2.62 Å and 6 Mg at 3.02 Å"}, "lowest_mixture_of_other_formulas": [{"formula": "Mg2Rh3Al", "space_group": "Cmmm", "share_of_atoms": 0.5, "formation_energy_eV_per_atom": -0.749, "structure_is_from": "Alexandria"}, {"formula": "MgRh3Al2", "space_group": "P-3m1", "share_of_atoms": 0.5, "formation_energy_eV_per_atom": -1.011, "structure_is_by_analogy": true}], "energy_above_that_mixture_meV_per_atom": -12}, "notes_on_the_results": {"notes": ["Another structure of this formula, one from OQMD in space group P4/mmm, lies 1 meV per atom below the crystal, which counts as a tie, and has nearly the same volume.", "No lower state came from starting with parallel spins."]}, "run_times": {"relaxation_and_ground_state": ["The learned potential PET-MAD, first guess at the structure, which DFT may not use (4 atoms): 11 s on 4 vCPUs (Intel Xeon).", "r²SCAN single point, 4 runs (4 atoms): from 3 s (8×8×8 k-mesh, light settings) to 5 s (6×6×6 k-mesh, spin-polarised) on 4 vCPUs (AMD EPYC), summing to 16 s.", "r²SCAN relaxation, 2 runs (4 atoms): 5 s (9×9×9 k-mesh, 2 steps) and 9 s (16×16×16 k-mesh, 4 steps) on 4 vCPUs (AMD EPYC).", "r²SCAN single point with band energies (4 atoms, 9×9×9 k-mesh, bands at 132 k-points): 5 s on 4 vCPUs (AMD EPYC).", "Together these used 3.1 vCPU-minutes."]}}